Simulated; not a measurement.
{"series": "The resistivity of W between the sites in conductors for wiring", "what_changes": "the conductor, and the site in a compound", "about": "These values are gathered from the members' own records, and the series may have further members that aren't given here. A pair of members is compared in the methods that have both. The methods disagree on it if two put it in opposite orders, each by more than any stated margin, and it's otherwise too close to tell if one is within that margin. Signs are counted likewise. A percentage is null where the mean size is within the margin. Agreement between methods doesn't show that they're right.", "quantities": [{"quantity": "the added resistivity in the dilute limit, in µΩ·cm per at.%, as a mean over directions", "methods_and_checks": ["The cold residual resistivity of a lone relaxed defect, by plane-wave PAW DFT, with no spin–orbit coupling. This method passed its lab check on elemental metals. The main method differed from the measured residual resistivities of 67 solutes and vacancies, in 12 elemental metals, by 30% on average, where our limit for passing is 35%. The 6 vacancies were off by a factor of 1.6 on average (5 too high), and the 12 solutes in cobalt by a factor of 1.6 on average (11 too low). The worst was a magnetic solute, too low by a factor of 4.9 in r²SCAN, but within a quarter in three other functionals. The main method differed from 6 less certain values, among them Ru's only two, by a factor of 2.3 on average. We found no measurement for Rh, Ir or a compound."], "members": [{"member": "CoSi2: W between the sites", "r²SCAN": 13.4, "PBEsol": 13.5, "RPBE": 13.4, "LAK": 13.2}, {"member": "Ni2Al3: W between the sites", "r²SCAN": 48.0, "PBEsol": 43.1, "RPBE": 44.7, "LAK": 50.3}, {"member": "NiSi2: W between the sites", "note": "By our own energies silicon separates from this compound before it reaches its exact composition. Even beside silicon, Ni would occupy more than 2% of the Si sites at 400 °C in r²SCAN and RPBE, though not in PBEsol, so the real crystal may never be dilute in its defects.", "r²SCAN": 22.7, "PBEsol": 21.1, "RPBE": 20.0, "LAK": 22.1}], "agreement": {"margin": 0.1, "all methods": {"on_each_member's_sign": {"agree": 3, "disagree": 0}, "on_each_pair's_order": {"agree": 3, "disagree": 0}}, "PBEsol against r²SCAN": {"on_each_member's_sign": {"agree": 3, "disagree": 0}, "on_each_pair's_order": {"agree": 3, "disagree": 0}, "mean_difference": -2.13, "mean_absolute_difference_as_percent_of_the_mean_size": 7.8, "mean_absolute_difference_in_changes_between_members_as_percent_of_their_mean_size": 14.5}, "RPBE against r²SCAN": {"on_each_member's_sign": {"agree": 3, "disagree": 0}, "on_each_pair's_order": {"agree": 3, "disagree": 0}, "mean_difference": -2.0, "mean_absolute_difference_as_percent_of_the_mean_size": 7.1, "mean_absolute_difference_in_changes_between_members_as_percent_of_their_mean_size": 9.5}, "LAK against r²SCAN": {"on_each_member's_sign": {"agree": 3, "disagree": 0}, "on_each_pair's_order": {"agree": 3, "disagree": 0}, "mean_difference": 0.5, "mean_absolute_difference_as_percent_of_the_mean_size": 3.7, "mean_absolute_difference_in_changes_between_members_as_percent_of_their_mean_size": 8.4}}}]}